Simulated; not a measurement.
{"property": "segregation of a dopant, solute or vacancy to a planar fault", "host": "Ir", "host_structure": "fcc", "fault": "coherent twin boundary on (1 1 1)", "guest": "Cr on a site of Ir", "series": ["Guests on sites of Ir at the coherent twin boundary on (1 1 1) in fcc Ir"], "definition": "A segregation energy is that of the cell with the guest at a site, less that with it at the reference, 8.9 Å from the fault's middle. A negative one means that the fault binds the guest.", "method": "r²SCAN, with plane waves and PAW, in a fixed periodic cell of 192 sites, in which the faults lie 18 Å apart and the guest 9.4 Å from its images. The learned potential PET-MAD, which knows no charge, relaxed 15 starts, with the guest or its neighbours pushed off each site. r²SCAN relaxed every atom, from each ideal site, keeping each start's symmetry. The plane waves faded out smoothly about a cutoff of 570 eV, with Gaussian smearing of 0.2 eV, and energies are taken to zero width. It was relaxed on 4×4×1 k-points, and its energy is on 7×7×2. The DFT code's search for lower electronic states ran on each final structure, on the coarser mesh, and included magnetic ones. PBEsol and RPBE repeated the main sites as single points on r²SCAN's structures, at 390 and 390 eV. The structures were scaled by 0.996 for PBEsol and 1.011 for RPBE, which brings the pure host to that functional's own volume. There is no spin–orbit coupling, and no vibration or temperature. Neighbours are listed out to 3.32 Å, or to 1.22 times the nearest one's distance if that is more.", "known_errors": "No segregation energy has been checked directly. The changes that they imply in an intrinsic fault's energy missed their check against four measured alloys of Cu and Ag, with 5 to 10% of solute: all fell, as measured, but the median error was 75% (8 mJ/m²), and the three of Cu fell too far. Wider or longer cells, or denser k-meshes, moved the energies of ten substitutional solutes in nonmagnetic elemental metals by 0.005 eV (5%) on average, and at most by 0.02. Larger cells weren't tried in compounds. A search with three times the starts and no symmetry changed one of 13 cases drawn at random, none of them an interstitial, by over 0.01 eV. That was Ni in TiN, by 0.06, which can leave its site in several directions. A metal's expansion is an estimate, corrected by the finer mesh's stress and a guessed stiffness, and can differ by 0.05 Å from its relaxed structure's.", "doubts": ["Some of these results are doubtful; see the notes after them."], "segregation_energy_on_the_site_nearest_the_fault's_middle_eV": {"r2SCAN": -0.032, "PBEsol": -0.109, "RPBE": -0.062}, "agreement": "The methods agree on the sign. They span 0.077, or 114% of their mean size.", "lowest_site_near_the_fault": {"height_ang": -2.23, "segregation_energy_eV": {"r2SCAN": -0.098, "PBEsol": -0.092, "RPBE": -0.084}}, "sites": [{"height_ang": 0.0, "segregation_energy_eV": {"r2SCAN": -0.032, "PBEsol": -0.109, "RPBE": -0.062}, "r2SCAN": {"without_the_guest": {"stacking": "hexagonal", "neighbours_ang": "6 Ir at 2.719, 6 Ir at 2.727", "bader_charge_e": -0.02}, "neighbours_ang": "12 Ir at 2.698", "move_off_the_site_ang": 0.0, "bader_charge_e": 1.12, "moment_muB": 2.27, "segregation_on_the_coarser_mesh_eV": -0.042}}, {"height_ang": -2.23, "segregation_energy_eV": {"r2SCAN": -0.098, "PBEsol": -0.092, "RPBE": -0.084}, "r2SCAN": {"without_the_guest": {"stacking": "cubic", "neighbours_ang": "3 Ir at 2.710, 6 Ir at 2.719, 3 Ir at 2.727", "bader_charge_e": 0.01}, "neighbours_ang": "9 Ir at 2.692, 3 Ir at 2.702", "move_off_the_site_ang": 0.02, "bader_charge_e": 1.14, "moment_muB": 2.22, "segregation_on_the_coarser_mesh_eV": -0.089}}, {"height_ang": -4.44, "segregation_energy_eV": {"r2SCAN": 0.0}, "r2SCAN": {"without_the_guest": {"stacking": "cubic", "neighbours_ang": "3 Ir at 2.710, 9 Ir at 2.720", "bader_charge_e": 0.0}, "neighbours_ang": "3 Ir at 2.683, 6 Ir at 2.693, 3 Ir at 2.699", "move_off_the_site_ang": 0.0, "bader_charge_e": 1.13, "moment_muB": 2.19, "segregation_on_the_coarser_mesh_eV": -0.002}}, {"height_ang": -6.66, "segregation_energy_eV": {"r2SCAN": 0.022}, "r2SCAN": {"without_the_guest": {"stacking": "cubic", "neighbours_ang": "12 Ir at 2.720", "bader_charge_e": 0.0}, "neighbours_ang": "9 Ir at 2.693, 3 Ir at 2.702", "move_off_the_site_ang": 0.0, "bader_charge_e": 1.13, "moment_muB": 2.23, "segregation_on_the_coarser_mesh_eV": 0.028}}, {"height_ang": -8.88, "role": "the reference", "stands_at_eV": 0.0, "r2SCAN": {"without_the_guest": {"stacking": "cubic", "neighbours_ang": "12 Ir at 2.719", "bader_charge_e": 0.0}, "neighbours_ang": "6 Ir at 2.692, 6 Ir at 2.697", "move_off_the_site_ang": 0.0, "bader_charge_e": 1.13, "moment_muB": 2.23}}], "change_in_the_fault's_energy_for_each_percent_of_those_sites_mJ_per_m2": {"about": "It's an estimate for dilute guests spread at random, with no segregation. One part sums the energies on the 5 atomic planes of Ir nearest the fault, and is uncertain by about 2.8, from the reference alone. The other is from the fault's own stress, as each per cent changes the lattice by −0.036%, taken as alike along all axes.", "r2SCAN": -5.3, "its_parts": {"from_the_sites": -5.7, "from_the_lattice": 0.3}}, "relaxation_volume_at_the_reference_from_the_cell's_pressure_r2SCAN_ang3": -1.6, "clean_fault_r2SCAN": {"energy_mJ_per_m2": 203, "expansion_along_the_normal_ang": 0.0, "volume_for_each_site_ang3": 14.22}, "perfect_crystal_r2SCAN": {"space_group": "Fm-3m (225)", "unstrained_cell_to_which_the_indices_refer": {"a_ang": 3.845, "b_ang": 3.845, "c_ang": 3.845, "alpha": 90.0, "beta": 90.0, "gamma": 90.0}, "bulk_modulus_at_fixed_shape_and_sites_GPa": 377}, "structures_r2SCAN": {"about": "The atoms are those nearest the guest, in Å from it, with z along the fault's normal.", "cell_ang": [[8.157, -4.709, 0.0], [0.0, 9.419, 0.0], [0.0, 0.0, 35.528]], "at_a_height_of_0.0_ang": ["Cr 0.000 0.000 0.000", "Ir -1.347 0.778 -2.204", "Ir 1.347 2.338 0.000", "Ir -1.347 0.778 2.204", "Ir 0.000 -1.555 -2.204", "Ir 2.698 -0.002 0.000", "Ir 0.000 -1.555 2.204", "Ir 1.347 0.778 -2.204", "Ir 1.347 0.778 2.204", "Ir -1.351 -2.336 0.000", "Ir 1.351 -2.336 0.000", "Ir -2.698 -0.002 0.000", "Ir -1.347 2.338 0.000", "Ir -2.714 -1.567 -2.222", "Ir -2.714 -1.567 2.222", "Ir 2.714 -1.567 -2.222", "Ir 2.714 -1.567 2.222", "Ir 0.000 3.134 -2.222", "Ir 0.000 3.134 2.222", "Ir -1.358 -0.784 -4.430", "Ir -1.358 -0.784 4.430", "Ir 0.000 1.568 -4.430", "Ir 0.000 1.568 4.430", "Ir 1.358 -0.784 -4.430", "Ir 1.358 -0.784 4.430", "Ir -4.076 -2.354 0.000", "Ir 0.000 4.707 0.000", "Ir 4.076 -2.354 0.000", "Ir 4.075 0.786 -2.223", "Ir 4.075 0.786 2.223"], "at_the_reference": ["Cr 0.000 0.000 0.000", "Ir 1.346 2.332 0.000", "Ir 2.692 0.000 0.000", "Ir -1.346 -2.332 0.000", "Ir 1.346 -2.332 0.000", "Ir -2.692 0.000 0.000", "Ir -1.346 2.332 0.000", "Ir 1.349 0.779 -2.202", "Ir -1.349 -0.779 2.202", "Ir 1.349 -0.779 2.202", "Ir 0.000 -1.557 -2.202", "Ir 0.000 1.557 2.202", "Ir -1.349 0.779 -2.202", "Ir 2.715 1.568 2.213", "Ir -2.715 -1.568 -2.213", "Ir 0.000 -3.135 2.213", "Ir 2.715 -1.568 -2.213", "Ir -2.715 1.568 2.213", "Ir 0.000 3.135 -2.213", "Ir 1.357 0.784 4.438", "Ir -4.077 -0.787 2.216", "Ir 2.720 3.137 -2.216", "Ir -2.720 -3.137 2.216", "Ir 4.077 0.787 -2.216", "Ir -1.357 -0.784 -4.438", "Ir -1.357 -3.924 -2.216", "Ir 0.000 -1.568 4.438", "Ir 1.357 -0.784 -4.438", "Ir 2.720 -3.137 2.216", "Ir 1.357 -3.924 -2.216"]}, "notes_on_the_results": {"doubts": ["In PBEsol the largest moments at the main sites are 0.7, 0 and 0.63 μB, unlike r²SCAN's, so its energies are of another magnetic state.", "In RPBE the largest moments at the main sites are 1.55, 1.38 and 1.53 μB, unlike r²SCAN's, so its energies are of another magnetic state."]}, "run_times": ["r²SCAN relaxation of the perfect crystal, in the DFT code (1 atoms): 14 s on 8 vCPUs (AMD EPYC).", "r²SCAN relaxation of a fault, with single points of it and of the perfect crystal, in the DFT code, in which at least one calculation stopped for want of memory (16 atoms): 831 s on 16 vCPUs (AMD EPYC).", "a search of a guest's sites and forms on the learned potential PET-MAD (192 atoms): 100 s on 16 vCPUs (AMD EPYC).", "r²SCAN runs of the wide cell without a guest, in the DFT code (192 atoms): 160 s on 16 vCPUs (AMD EPYC).", "r²SCAN runs of the wide cell without a guest, in the DFT code (192 atoms): 569 s on 32 vCPUs (AMD EPYC).", "r²SCAN relaxation and single point of a guest at one site, in the DFT code, 5 runs (192 atoms): 1,659 to 3,288 s each on 32 vCPUs (AMD EPYC, Intel Xeon).", "PBEsol search for the perfect crystal's volume, in the DFT code (1 atoms): 5 s on 8 vCPUs (AMD EPYC).", "PBEsol single points on r²SCAN's structures, in the DFT code (192 atoms): 2,619 s on 16 vCPUs (AMD EPYC).", "PBEsol single points on r²SCAN's structures, in the DFT code, 2 runs (192 atoms): 1,407 to 4,258 s each on 32 vCPUs (Intel Xeon).", "RPBE search for the perfect crystal's volume, in the DFT code (1 atoms): 4 s on 8 vCPUs (AMD EPYC).", "RPBE single points on r²SCAN's structures, in the DFT code, 2 runs (192 atoms): 1,281 to 1,378 s each on 16 vCPUs (AMD EPYC).", "RPBE single points on r²SCAN's structures, in the DFT code (192 atoms): 1,249 s on 32 vCPUs (AMD EPYC)."]}